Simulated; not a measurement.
{"formula": "Ba7Ca2Mn5O20", "space_group": "R-3m", "property": "shifts of the vibrations at Γ with pressure", "method": {"name": "harmonic modes at Γ, from force constants by displacements in r²SCAN+U, in cells with 2% less and more volume, with the shape and atoms relaxed, in the same magnetic order", "program": "The DFT code, with our own scripts for the modes and their slopes", "known_error": "We haven't tested a magnet's slopes against measurement, but in 14 insulators without moments, half of 62 measured slopes, all under 10 cm⁻¹ per GPa, were met within 0.4."}, "notes": ["A Grüneisen parameter is −d ln ν/d ln V, and a slope is that times the frequency over the bulk modulus, both at zero pressure and 0 K.", "A line whose frequency is imaginary or zero is given no shift.", "Under 50 cm⁻¹ neither a Grüneisen parameter nor a slope counts as a value, since a small error in the forces can change them much.", "In our tests, two codes' Grüneisen parameters differed by up to 0.15 for lines above 170 cm⁻¹, and mostly by up to 0.4 for those from 90 to 150, and none under 90 was compared. For a line near 90 cm⁻¹ that pressure softens fast, they were −5.9 and −4.4.", "Polar modes are taken at their transverse frequencies.", "The magnetic order lowers the symmetry, and so splits some lines. Their means are given.", "A negative frequency is an imaginary one.", "The remaining notes are on the crystal's structure and ground state.", "In our tests on oxides, the gap in r²SCAN with a U missed measured ones by 0.5 eV on average, and was about as often too wide as too narrow.", "r²SCAN+U can choose the wrong magnetic order, or give one to a crystal that really has none."], "caution": "Some of these results are doubtful; see the notes after them.", "values": {"highest_mode_slope_cm-1_per_GPa": 3.9, "highest_mode_gruneisen_parameter": 0.42, "least_gruneisen_parameter_of_modes_from_50_cm-1": 0.24, "modes": [{"frequency_cm-1": -29, "symmetry": "Eu", "allowed_in": "infrared", "gruneisen_parameter": null, "slope_cm-1_per_GPa": null, "kinetic_energy_and_motion": "Ba 66%, O 33%"}, {"frequency_cm-1": 46, "symmetry": "Eg", "allowed_in": "Raman", "gruneisen_parameter": null, "slope_cm-1_per_GPa": null, "kinetic_energy_and_motion": "Ba 59%, O 21%"}, {"frequency_cm-1": 62, "symmetry": "Eu", "allowed_in": "infrared", "gruneisen_parameter": 2.4, "slope_cm-1_per_GPa": 1.6, "kinetic_energy_and_motion": "Ba 62%, O 25%"}, {"frequency_cm-1": 74, "symmetry": "A2u", "allowed_in": "infrared", "gruneisen_parameter": 2.7, "slope_cm-1_per_GPa": 2.1, "kinetic_energy_and_motion": "Ba 83%"}, {"frequency_cm-1": 83, "symmetry": "A1g", "allowed_in": "Raman", "gruneisen_parameter": 2.5, "slope_cm-1_per_GPa": 2.2, "kinetic_energy_and_motion": "Ba 98%"}, {"frequency_cm-1": 85, "symmetry": "A2g", "allowed_in": "neither Raman nor infrared", "gruneisen_parameter": 5.2, "slope_cm-1_per_GPa": 4.7, "kinetic_energy_and_motion": "O 100%; turns Mn₃O₁₂ groups"}, {"frequency_cm-1": 89, "symmetry": "Eg", "allowed_in": "Raman", "gruneisen_parameter": 2.4, "slope_cm-1_per_GPa": 2.2, "kinetic_energy_and_motion": "Ba 90%"}, {"frequency_cm-1": 98, "symmetry": "Eu", "allowed_in": "infrared", "gruneisen_parameter": 2.4, "slope_cm-1_per_GPa": 2.5, "kinetic_energy_and_motion": "Ba 70%, O 21%"}, {"frequency_cm-1": 101, "symmetry": "A1g", "allowed_in": "Raman", "gruneisen_parameter": 1.4, "slope_cm-1_per_GPa": 1.5, "kinetic_energy_and_motion": "Ba 96%"}, {"frequency_cm-1": 101, "symmetry": "A2u", "allowed_in": "infrared", "gruneisen_parameter": 1.7, "slope_cm-1_per_GPa": 1.8, "kinetic_energy_and_motion": "Ba 92%"}, {"frequency_cm-1": 107, "symmetry": "Eu", "allowed_in": "infrared", "gruneisen_parameter": 2.3, "slope_cm-1_per_GPa": 2.6, "kinetic_energy_and_motion": "Ba 77%, O 19%"}, {"frequency_cm-1": 110, "symmetry": "Eg", "allowed_in": "Raman", "gruneisen_parameter": 2.2, "slope_cm-1_per_GPa": 2.6, "kinetic_energy_and_motion": "Ba 96%"}, {"frequency_cm-1": 117, "symmetry": "A1u", "allowed_in": "neither Raman nor infrared", "gruneisen_parameter": 2.5, "slope_cm-1_per_GPa": 3.1, "kinetic_energy_and_motion": "O 100%; bends Mn₃O₁₂ groups"}, {"frequency_cm-1": 119, "symmetry": "A1g", "allowed_in": "Raman", "gruneisen_parameter": 2.3, "slope_cm-1_per_GPa": 2.9, "kinetic_energy_and_motion": "Ba 89%"}, {"frequency_cm-1": 120, "symmetry": "A2u", "allowed_in": "infrared", "gruneisen_parameter": 2.2, "slope_cm-1_per_GPa": 2.7, "kinetic_energy_and_motion": "Ba 96%"}, {"frequency_cm-1": 126, "symmetry": "Eg", "allowed_in": "Raman", "gruneisen_parameter": 2.9, "slope_cm-1_per_GPa": 3.9, "kinetic_energy_and_motion": "O 68%, Mn 19%"}, {"frequency_cm-1": 129, "symmetry": "Eg", "allowed_in": "Raman", "gruneisen_parameter": 2.9, "slope_cm-1_per_GPa": 3.9, "kinetic_energy_and_motion": "O 38%, Ba 37%, Mn 23%"}, {"frequency_cm-1": 130, "symmetry": "Eu", "allowed_in": "infrared", "gruneisen_parameter": 2.9, "slope_cm-1_per_GPa": 3.9, "kinetic_energy_and_motion": "O 68%, Ba 21%"}, {"frequency_cm-1": 138, "symmetry": "Eu", "allowed_in": "infrared", "gruneisen_parameter": 3.0, "slope_cm-1_per_GPa": 4.3, "kinetic_energy_and_motion": "O 42%, Ba 31%, Mn 22%"}, {"frequency_cm-1": 139, "symmetry": "A2g", "allowed_in": "neither Raman nor infrared", "gruneisen_parameter": 1.9, "slope_cm-1_per_GPa": 2.8, "kinetic_energy_and_motion": "O 100%; turns MnO₄ groups"}, {"frequency_cm-1": 141, "symmetry": "A1u", "allowed_in": "neither Raman nor infrared", "gruneisen_parameter": 1.8, "slope_cm-1_per_GPa": 2.7, "kinetic_energy_and_motion": "O 100%; turns MnO₄ groups"}, {"frequency_cm-1": 149, "symmetry": "Eg", "allowed_in": "Raman", "gruneisen_parameter": 1.8, "slope_cm-1_per_GPa": 2.8, "kinetic_energy_and_motion": "O 85%; turns MnO₄ groups"}, {"frequency_cm-1": 152, "symmetry": "A2u", "allowed_in": "infrared", "gruneisen_parameter": 2.4, "slope_cm-1_per_GPa": 3.8, "kinetic_energy_and_motion": "Ba 54%, O 22%, Mn 17%"}, {"frequency_cm-1": 158, "symmetry": "A1g", "allowed_in": "Raman", "gruneisen_parameter": 1.4, "slope_cm-1_per_GPa": 2.4, "kinetic_energy_and_motion": "Mn 45%, O 34%; shifts MnO₄ groups"}, {"frequency_cm-1": 160, "symmetry": "Eu", "allowed_in": "infrared", "gruneisen_parameter": 2.0, "slope_cm-1_per_GPa": 3.4, "kinetic_energy_and_motion": "O 64%, Mn 23%; bends Mn₃O₁₂ groups"}, {"frequency_cm-1": 178, "symmetry": "A2u", "allowed_in": "infrared", "gruneisen_parameter": 2.0, "slope_cm-1_per_GPa": 3.8, "kinetic_energy_and_motion": "Mn 58%, O 30%"}, {"frequency_cm-1": 216, "symmetry": "A2g", "allowed_in": "neither Raman nor infrared", "gruneisen_parameter": 1.42, "slope_cm-1_per_GPa": 3.2, "kinetic_energy_and_motion": "O 100%; bends Mn₃O₁₂ groups"}, {"frequency_cm-1": 224, "symmetry": "A1g", "allowed_in": "Raman", "gruneisen_parameter": 1.8, "slope_cm-1_per_GPa": 4.2, "kinetic_energy_and_motion": "Ca 42%, Mn 31%, O 25%"}, {"frequency_cm-1": 229, "symmetry": "Eg", "allowed_in": "Raman", "gruneisen_parameter": 0.91, "slope_cm-1_per_GPa": 2.2, "kinetic_energy_and_motion": "O 86%; bends Mn₃O₁₂ groups"}, {"frequency_cm-1": 251, "symmetry": "Eu", "allowed_in": "infrared", "gruneisen_parameter": 0.81, "slope_cm-1_per_GPa": 2.1, "kinetic_energy_and_motion": "Ca 59%, O 30%"}, {"frequency_cm-1": 259, "symmetry": "A1u", "allowed_in": "neither Raman nor infrared", "gruneisen_parameter": 1.26, "slope_cm-1_per_GPa": 3.4, "kinetic_energy_and_motion": "O 100%; bends Mn₃O₁₂ groups"}, {"frequency_cm-1": 267, "symmetry": "Eg", "allowed_in": "Raman", "gruneisen_parameter": 1.37, "slope_cm-1_per_GPa": 3.9, "kinetic_energy_and_motion": "Ca 68%, O 29%"}, {"frequency_cm-1": 269, "symmetry": "A2u", "allowed_in": "infrared", "gruneisen_parameter": 1.67, "slope_cm-1_per_GPa": 4.7, "kinetic_energy_and_motion": "Ca 77%"}, {"frequency_cm-1": 305, "symmetry": "Eu", "allowed_in": "infrared", "gruneisen_parameter": 0.71, "slope_cm-1_per_GPa": 2.3, "kinetic_energy_and_motion": "O 54%, Mn 30%, Ca 16%"}, {"frequency_cm-1": 310, "symmetry": "Eg", "allowed_in": "Raman", "gruneisen_parameter": 0.49, "slope_cm-1_per_GPa": 1.6, "kinetic_energy_and_motion": "O 97%; bends MnO₄ groups"}, {"frequency_cm-1": 313, "symmetry": "Eu", "allowed_in": "infrared", "gruneisen_parameter": 0.53, "slope_cm-1_per_GPa": 1.8, "kinetic_energy_and_motion": "O 84%; bends MnO₄ groups"}, {"frequency_cm-1": 325, "symmetry": "Eu", "allowed_in": "infrared", "gruneisen_parameter": 0.29, "slope_cm-1_per_GPa": 1.0, "kinetic_energy_and_motion": "O 65%, Mn 31%; bends MnO₄ groups"}, {"frequency_cm-1": 332, "symmetry": "A1g", "allowed_in": "Raman", "gruneisen_parameter": 1.06, "slope_cm-1_per_GPa": 3.7, "kinetic_energy_and_motion": "Mn 40%, Ca 34%, O 23%"}, {"frequency_cm-1": 340, "symmetry": "Eg", "allowed_in": "Raman", "gruneisen_parameter": 0.24, "slope_cm-1_per_GPa": 0.8, "kinetic_energy_and_motion": "O 72%, Mn 27%; bends MnO₄ groups"}, {"frequency_cm-1": 343, "symmetry": "Eg", "allowed_in": "Raman", "gruneisen_parameter": 0.75, "slope_cm-1_per_GPa": 2.7, "kinetic_energy_and_motion": "O 99%; bends Mn₃O₁₂ groups"}, {"frequency_cm-1": 345, "symmetry": "A2u", "allowed_in": "infrared", "gruneisen_parameter": 0.4, "slope_cm-1_per_GPa": 1.4, "kinetic_energy_and_motion": "O 73%, Mn 26%; bends MnO₄ groups"}, {"frequency_cm-1": 348, "symmetry": "Eu", "allowed_in": "infrared", "gruneisen_parameter": 0.7, "slope_cm-1_per_GPa": 2.6, "kinetic_energy_and_motion": "O 71%, Mn 27%; bends Mn₃O₁₂ groups"}, {"frequency_cm-1": 378, "symmetry": "Eg", "allowed_in": "Raman", "gruneisen_parameter": 1.04, "slope_cm-1_per_GPa": 4.1, "kinetic_energy_and_motion": "O 48%, Mn 47%; stretches Mn–O antisymmetrically"}, {"frequency_cm-1": 379, "symmetry": "A2u", "allowed_in": "infrared", "gruneisen_parameter": 0.66, "slope_cm-1_per_GPa": 2.6, "kinetic_energy_and_motion": "O 66%, Mn 29%; bends Mn₃O₁₂ groups"}, {"frequency_cm-1": 389, "symmetry": "A1g", "allowed_in": "Raman", "gruneisen_parameter": 0.64, "slope_cm-1_per_GPa": 2.6, "kinetic_energy_and_motion": "O 80%; bends MnO₄ groups"}, {"frequency_cm-1": 399, "symmetry": "Eu", "allowed_in": "infrared", "gruneisen_parameter": 0.75, "slope_cm-1_per_GPa": 3.1, "kinetic_energy_and_motion": "O 92%; bends Mn₃O₁₂ groups"}, {"frequency_cm-1": 421, "symmetry": "Eg", "allowed_in": "Raman", "gruneisen_parameter": 0.61, "slope_cm-1_per_GPa": 2.7, "kinetic_energy_and_motion": "O 92%; bends Mn₃O₁₂ groups"}, {"frequency_cm-1": 425, "symmetry": "Eu", "allowed_in": "infrared", "gruneisen_parameter": 0.65, "slope_cm-1_per_GPa": 2.9, "kinetic_energy_and_motion": "O 88%; bends Mn₃O₁₂ groups"}, {"frequency_cm-1": 443, "symmetry": "A1g", "allowed_in": "Raman", "gruneisen_parameter": 0.59, "slope_cm-1_per_GPa": 2.8, "kinetic_energy_and_motion": "O 89%; bends Mn₃O₁₂ groups"}, {"frequency_cm-1": 455, "symmetry": "A2u", "allowed_in": "infrared", "gruneisen_parameter": 0.45, "slope_cm-1_per_GPa": 2.1, "kinetic_energy_and_motion": "Mn 56%, O 42%; bends Mn₃O₁₂ groups"}, {"frequency_cm-1": 526, "symmetry": "A2u", "allowed_in": "infrared", "gruneisen_parameter": 0.86, "slope_cm-1_per_GPa": 4.8, "kinetic_energy_and_motion": "O 81%, Mn 18%; stretches Mn–O"}, {"frequency_cm-1": 528, "symmetry": "Eg", "allowed_in": "Raman", "gruneisen_parameter": 0.76, "slope_cm-1_per_GPa": 4.2, "kinetic_energy_and_motion": "O 96%; stretches Mn–O"}, {"frequency_cm-1": 542, "symmetry": "Eu", "allowed_in": "infrared", "gruneisen_parameter": 0.85, "slope_cm-1_per_GPa": 4.8, "kinetic_energy_and_motion": "O 70%, Mn 30%; stretches Mn–O"}, {"frequency_cm-1": 560, "symmetry": "A1g", "allowed_in": "Raman", "gruneisen_parameter": 0.83, "slope_cm-1_per_GPa": 4.9, "kinetic_energy_and_motion": "O 79%, Mn 20%; stretches Mn–O"}, {"frequency_cm-1": 595, "symmetry": "Eg", "allowed_in": "Raman", "gruneisen_parameter": 1.4, "slope_cm-1_per_GPa": 8.7, "kinetic_energy_and_motion": "O 88%; stretches Mn–O antisymmetrically"}, {"frequency_cm-1": 598, "symmetry": "Eu", "allowed_in": "infrared", "gruneisen_parameter": 1.35, "slope_cm-1_per_GPa": 8.5, "kinetic_energy_and_motion": "O 84%; stretches Mn–O antisymmetrically"}, {"frequency_cm-1": 632, "symmetry": "A2u", "allowed_in": "infrared", "gruneisen_parameter": 0.71, "slope_cm-1_per_GPa": 4.7, "kinetic_energy_and_motion": "O 76%, Mn 23%; stretches Mn–O"}, {"frequency_cm-1": 643, "symmetry": "A1g", "allowed_in": "Raman", "gruneisen_parameter": 0.65, "slope_cm-1_per_GPa": 4.4, "kinetic_energy_and_motion": "O 100%; stretches Mn–O symmetrically"}, {"frequency_cm-1": 718, "symmetry": "A2u", "allowed_in": "infrared", "gruneisen_parameter": 1.08, "slope_cm-1_per_GPa": 8.1, "kinetic_energy_and_motion": "O 90%; stretches Mn–O"}, {"frequency_cm-1": 747, "symmetry": "A1g", "allowed_in": "Raman", "gruneisen_parameter": 1.05, "slope_cm-1_per_GPa": 8.2, "kinetic_energy_and_motion": "O 89%; stretches Mn–O symmetrically"}, {"frequency_cm-1": 759, "symmetry": "Eu", "allowed_in": "infrared", "gruneisen_parameter": 0.79, "slope_cm-1_per_GPa": 6.3, "kinetic_energy_and_motion": "O 73%, Mn 27%; stretches Mn–O antisymmetrically"}, {"frequency_cm-1": 761, "symmetry": "Eg", "allowed_in": "Raman", "gruneisen_parameter": 0.8, "slope_cm-1_per_GPa": 6.4, "kinetic_energy_and_motion": "O 73%, Mn 27%; stretches Mn–O antisymmetrically"}, {"frequency_cm-1": 820, "symmetry": "A2u", "allowed_in": "infrared", "gruneisen_parameter": 0.74, "slope_cm-1_per_GPa": 6.4, "kinetic_energy_and_motion": "O 96%; stretches Mn–O"}, {"frequency_cm-1": 824, "symmetry": "A1g", "allowed_in": "Raman", "gruneisen_parameter": 0.74, "slope_cm-1_per_GPa": 6.4, "kinetic_energy_and_motion": "O 93%; stretches Mn–O"}, {"frequency_cm-1": 844, "symmetry": "A1g", "allowed_in": "Raman", "gruneisen_parameter": 0.37, "slope_cm-1_per_GPa": 3.2, "kinetic_energy_and_motion": "O 77%, Mn 23%; stretches Mn–O antisymmetrically"}, {"frequency_cm-1": 882, "symmetry": "A2u", "allowed_in": "infrared", "gruneisen_parameter": 0.42, "slope_cm-1_per_GPa": 3.9, "kinetic_energy_and_motion": "O 77%, Mn 23%; stretches Mn–O antisymmetrically"}], "bulk_modulus_GPa": 95, "percent_change_of_axes_for_1_percent_of_volume": {"a": 0.36, "c": 0.29}}, "structure": {"cell": {"a": 5.821, "c": 51.426}, "sites": [["Ba", "3a", 0, 0, 0], ["Ba", "6c", 0, 0, 0.1457], ["Ba", "6c", 0, 0, 0.2269], ["Ba", "6c", 0, 0, 0.3882], ["Ca", "6c", 0, 0, 0.0745], ["Mn", "3b", 0, 0, 0.5], ["Mn", "6c", 0, 0, 0.3029], ["Mn", "6c", 0, 0, 0.4509], ["O", "6c", 0, 0, 0.3351], ["O", "18h", 0.1465, 0.8535, 0.4767], ["O", "18h", 0.1528, 0.8472, 0.5691], ["O", "18h", 0.1578, 0.8422, 0.7089]], "relaxed_in": "r²SCAN+U (U = 1.7 eV on Mn)", "starting_structure": "a calculated one from the Materials Project"}, "ground_state": {"method": "r²SCAN+U", "program": "dft", "energy_above_hull_meV_per_atom": 0, "magnetic_order": "antiferromagnetic"}, "notes_on_the_results": {"notes": ["The lowest frequency is too near zero to tell whether the crystal would distort, since for such a vibration a real one under 60 cm⁻¹ can't be told from an imaginary one.", "Its harmonic spectrum, by frozen waves, has a mode of 29i cm⁻¹ at Γ, so the crystal may distort at 0 K, and all of this is for the undistorted structure."]}, "run_times": {"this_property": ["r²SCAN+U relaxation in a fixed cell, 7 runs (68 atoms, 40 k-points, spin-polarised): from 3.2 min (2 steps) to 5.5 min (6 steps) on 16 vCPUs (AMD EPYC), summing to 31 min.", "r²SCAN+U finite-difference Γ-point phonons with their ground state, 3 runs (68 atoms, 18 k-points, spin-polarised): 40 to 83 min each on 16 vCPUs (AMD EPYC), summing to 3.4 h.", "Together these used 63 vCPU-hours."]}}